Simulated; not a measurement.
{"reaction": "Sr(NEt2)2 → Sr(NEt2) + NEt2", "what": "Loss of NEt2 from bis(diethylamido)strontium as a radical, in the gas", "ligands": {"NEt2": "diethylamido"}, "about": "Each species is calculated as one uncharged molecule in vacuum, in its lowest form found, whatever its form in a real solid, liquid or vapour. Molecules are chosen to fill series, and some have never been made.", "series": ["Loss of NEt2 from M(NEt2)2 as a radical, in the gas", "Loss of X from SrX2 as a radical, in the gas"], "method": {"program": "The DFT code, in Gaussian basis sets, with all electrons and scalar relativity (X2C).", "structures": "Shapes, conformers and spins were searched with the learned potential OrbMol-v2. The lowest few of each spin were then relaxed in PBE0-D3(BJ), which also gave the harmonic vibrations. That used x2c-TZVPPall on C and H, and the energies' basis on other atoms.", "energies": "Single points on those structures, each with a search for lower electronic states, in x2c-TZVPPall (quadruple zeta from K on) with added diffuse functions, and with no counterpoise correction. Open shells are unrestricted, and so is a singlet where that lowers it. Each species has the spin that is lowest in ωB97M-V, which is the main method. ωB97M(2) is a double hybrid.", "CCSD(T)": "On restricted Hartree–Fock orbitals, in x2c-TZVPPall, plus MP2's change on going to x2c-QZVPPall with added diffuse functions. Hf to Hg instead have cc-pwCVTZ-PP and cc-pwCVQZ-PP, with core potentials. The valence is correlated, with any shells just under it, and the rest is frozen. It isn't extrapolated to a complete basis.", "thermal_terms": "An ideal gas at 1 bar, of rigid rotors with PBE0-D3(BJ)'s unscaled harmonic vibrations. The entropy of modes under about 100 cm⁻¹ is damped by Grimme's formula. Only one conformer counts, so entropies and free energies of floppy molecules are rough. All the methods share these terms, and the spin–orbit shift.", "charges_and_bond_orders": "Intrinsic charges and spin populations come from the DFT code's own form of intrinsic atomic orbitals, and bond orders are Wiberg–Mayer indices in similar orbitals.", "spin_orbit_coupling": "Its shift is that of self-consistent two-component PBE0, in a triple-zeta basis with spin–orbit core potentials on heavy atoms. A light degenerate radical has its first-order lowering instead, and a free F, Cl or Br atom has its hydride's shift plus that lowering (an atom's from the DFT code's built-in PBE atom)."}, "check_against_measurements": "This reaction counts as unchecked, as the check had too few cases like it. On 36 measured main-group bond enthalpies (nearly all to H, halogens or alkyls, and none of them to Ga or In), ωB97M-V is off by a mean of 10 kJ/mol (3.1%), and passes the marks that were set beforehand.", "check_of_the_search": "Of 139 random reactions that were searched again, with 2.5 times the effort and other random starts, 0 of 263 species and 2 of 32 saddles came out over 4 kJ/mol lower. The largest fall in a barrier was 41 kJ/mol (13%). The reaction enthalpies moved by a mean of 0.1 kJ/mol (0.04%). That leaves out 1 whose repeat hadn't ended.", "products_less_reactants": {"enthalpy_at_298_K_kJ_per_mol": {"ωB97M-V": 269.1, "PBE0-D3(BJ)": 249.5, "r²SCAN-D4": 245.4, "ωB97M(2)": 257.4, "CCSD(T)": 271.3}, "agreement": "The 5 values agree on its sign. They span 26 kJ/mol, or 10% of ωB97M-V's.", "its_parts_kJ_per_mol": {"ωB97M-V electronic energy": 273.6, "spin–orbit shift": 0.0, "PBE0-D3(BJ) zero-point energy": -3.5, "heating to 298 K": -1.0}, "PBE0-D3(BJ)_entropy_at_298_K_J_per_mol_K": 172, "ωB97M-V_Gibbs_energy_at_1_bar_kJ_per_mol": {"298 K": 218, "500 K": 180, "700 K": 143}, "D3(BJ)_dispersion's_part_of_PBE0's_value_kJ_per_mol": 18.2}, "the_broken_bond_in_PBE0-D3(BJ)": {"ligand": "NEt2", "distances_Å": {"Sr–N": 2.316}, "bond_order": 0.35, "relaxed_force_constant_N_per_m": 143, "ligand's_intrinsic_charge_e": -0.91, "ligand's_Bader_charge_e": -0.78, "electronic_energy_to_part_the_unrelaxed_fragments_kJ_per_mol": 259, "their_relaxation_afterwards_kJ_per_mol": {"the rest": -2, "the ligand": -5}}, "ceilings_on_the_rate": {"method": "A rough ceiling, as no path was searched: the equilibrium constant, times the rate at which the two products would rejoin if every collision of hard spheres 5 Å across did so, and at most kT/h. A barrier to rejoining, a change of spin or the need to line up makes the real rate lower, perhaps by powers of ten. It's the forward rate alone, in the high-pressure limit, so a small molecule at a reactor's pressure can be far slower, and a surface far faster. The rates aren't checked against measurements, and an error of 10 kJ/mol changes one 8-fold at 300 °C. The methods share their entropies, whose error can be tenfold too, and isn't in the spread.", "200 °C": {"log10_of_the_rate_per_s": {"ωB97M-V": -10.7, "PBE0-D3(BJ)": -8.6, "r²SCAN-D4": -8.1, "ωB97M(2)": -9.4, "CCSD(T)": -11.0}, "spread_across_methods_in_powers_of_ten": 2.9, "in_ωB97M-V": {"set_by": "the products' parting", "ΔH_kJ_per_mol": 267, "log10_of_the_prefactor_of_exp(−ΔH/RT)_per_s": 18.7}}, "300 °C": {"log10_of_the_rate_per_s": {"ωB97M-V": -5.5, "PBE0-D3(BJ)": -3.7, "r²SCAN-D4": -3.4, "ωB97M(2)": -4.4, "CCSD(T)": -5.7}, "spread_across_methods_in_powers_of_ten": 2.4, "in_ωB97M-V": {"set_by": "the products' parting", "ΔH_kJ_per_mol": 266, "log10_of_the_prefactor_of_exp(−ΔH/RT)_per_s": 18.7}}, "400 °C": {"log10_of_the_rate_per_s": {"ωB97M-V": -1.8, "PBE0-D3(BJ)": -0.3, "r²SCAN-D4": 0.0, "ωB97M(2)": -0.9, "CCSD(T)": -2.0}, "spread_across_methods_in_powers_of_ten": 2.0, "in_ωB97M-V": {"set_by": "the products' parting", "ΔH_kJ_per_mol": 264, "log10_of_the_prefactor_of_exp(−ΔH/RT)_per_s": 18.7}}}, "species": [{"species": "Sr(NEt2)2", "name": "bis(diethylamido)strontium", "formula": "C8H20N2Sr", "spin": "singlet", "starts_relaxed": {"by the learned potential": 72, "by DFT, until clearly higher": 1}, "in_PBE0-D3(BJ)": {"bonds_to_the_centre": [{"ligand": "NEt2", "count": 2, "distances_Å": {"Sr–N": 2.316}, "bond_order": 0.35, "relaxed_force_constant_N_per_m": 143, "ligand's_intrinsic_charge_e": -0.91}], "angles_degrees": {"N–Sr–N": [122]}, "centre's_charge_e": {"intrinsic": 1.82, "Bader": 1.56}, "dipole_moment_D": 4.77, "highest_filled_level_eV": -4.54, "orbital_gap_eV": 3.3, "zero_point_energy_kJ_per_mol": 713.4, "entropy_at_298_K_J_per_mol_K": 547, "strongest_harmonic_infrared_bands_[cm⁻¹,km/mol]": [[1193, 167], [1221, 196], [1351, 144], [2877, 438], [2890, 727]], "atoms_Å": "Sr 0.000 0.000 0.000; C -0.781 -2.644 -1.738; C 0.733 -2.628 -1.866; N 1.304 -1.567 -1.099; C 2.724 -1.490 -1.259; C 3.306 -0.369 -0.416; H -1.238 -3.458 -2.303; H -1.219 -1.713 -2.123; H -1.084 -2.777 -0.690; H 0.982 -2.546 -2.943; H 1.115 -3.623 -1.562; H 3.223 -2.438 -0.977; H 3.013 -1.320 -2.315; H 4.386 -0.280 -0.541; H 2.864 0.597 -0.687; H 3.118 -0.551 0.649; C -0.254 1.829 -2.765; C 0.167 2.853 -1.725; N 0.207 2.268 -0.421; C 0.595 3.210 0.581; C 0.697 2.545 1.944; H 0.436 0.976 -2.779; H -1.265 1.457 -2.553; H -0.272 2.248 -3.772; H -0.532 3.711 -1.774; H 1.150 3.269 -2.024; H 1.574 3.679 0.357; H -0.115 4.057 0.662; H 0.974 3.249 2.730; H 1.464 1.760 1.941; H -0.266 2.106 2.237"}}, {"species": "Sr(NEt2)", "name": "(diethylamido)strontium", "formula": "C4H10NSr", "spin": "doublet", "⟨S²⟩_in_ωB97M-V": 0.75, "starts_relaxed": {"by the learned potential": 32, "by DFT, until clearly higher": 2}, "in_PBE0-D3(BJ)": {"bonds_to_the_centre": [{"ligand": "NEt2", "count": 1, "distances_Å": {"Sr–N": 2.276}, "bond_order": 0.37, "relaxed_force_constant_N_per_m": 162, "ligand's_intrinsic_charge_e": -0.96}], "centre's_charge_e": {"intrinsic": 0.96, "Bader": 0.81}, "centre's_intrinsic_spin_population": 0.94, "dipole_moment_D": 0.88, "highest_filled_level_eV": -3.53, "orbital_gap_eV": 1.9, "zero_point_energy_kJ_per_mol": 357.3, "entropy_at_298_K_J_per_mol_K": 382, "strongest_harmonic_infrared_bands_[cm⁻¹,km/mol]": [[1203, 173], [1486, 121], [2901, 139], [2909, 334], [3115, 125]], "atoms_Å": "Sr 0.000 0.000 0.000; C -0.463 2.328 -2.326; C -1.863 1.814 -2.043; N -1.864 0.784 -1.045; C -3.196 0.314 -0.795; C -3.223 -0.779 0.258; H -0.008 2.758 -1.425; H 0.187 1.526 -2.696; H -0.465 3.112 -3.085; H -2.494 2.671 -1.742; H -2.301 1.457 -2.995; H -3.860 1.133 -0.463; H -3.667 -0.079 -1.716; H -4.237 -1.136 0.447; H -2.828 -0.418 1.215; H -2.632 -1.649 -0.057"}}, {"species": "NEt2", "name": "diethylaminyl radical", "formula": "C4H10N", "smiles": "CC[N]CC", "spin": "doublet", "⟨S²⟩_in_ωB97M-V": 0.754}], "run_times": ["search over shapes, conformers and spins, with the learned potential OrbMol-v2, 3 runs (15 to 31 atoms): 29 to 461 s each on 4 vCPUs (AMD EPYC).", "PBE0-D3(BJ) relaxations and vibrations, in the DFT code (31 atoms): 250 s on 16 vCPUs (AMD EPYC).", "single points in four functionals, with PBE0's charges and bond orders, in the DFT code (31 atoms): 246 s on 16 vCPUs (AMD EPYC).", "PBE0-D3(BJ) relaxations and vibrations, in the DFT code (16 atoms): 295 s on 8 vCPUs (AMD EPYC).", "single points in four functionals, with PBE0's charges and bond orders, in the DFT code (16 atoms): 380 s on 8 vCPUs (AMD EPYC).", "PBE0-D3(BJ) relaxations and vibrations, in the DFT code (15 atoms): 48 s on 4 vCPUs (AMD EPYC).", "single points in four functionals, with PBE0's charges and bond orders, in the DFT code (15 atoms): 64 s on 4 vCPUs (AMD EPYC).", "PBE0 single points without and with spin–orbit coupling, in the DFT code (31 atoms): 38 s on 8 vCPUs (Intel Xeon).", "CCSD(T) in a triple-zeta basis, and MP2 in a quadruple-zeta one, in the DFT code (31 atoms): 58 s on one H200.", "PBE0 single points without and with spin–orbit coupling, in the DFT code, 2 runs (15 to 16 atoms): 57 to 190 s each on 4 vCPUs (AMD EPYC).", "CCSD(T) in a triple-zeta basis, and MP2 in a quadruple-zeta one, in the DFT code, in which at least one calculation stopped for want of memory (16 atoms): 322 s on 16 vCPUs (AMD EPYC).", "CCSD(T) in a triple-zeta basis, and MP2 in a quadruple-zeta one, in the DFT code (16 atoms): 828 s on 32 vCPUs (AMD EPYC).", "CCSD(T) in a triple-zeta basis, and MP2 in a quadruple-zeta one, in the DFT code (15 atoms): 129 s on 16 vCPUs (AMD EPYC).", "PBE0-D3(BJ) single points of the two unrelaxed fragments, in the DFT code (16 atoms): 21 s on 8 vCPUs (Intel Xeon)."]}